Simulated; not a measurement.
{"formula": "Y2MgGa", "space_group": "P4/mmm", "property": "relaxed structure and formation energy", "method": {"name": "r²SCAN", "program": "dft", "known_error": "On alloys and other crystals with few anions or none in our tests, it missed measured formation enthalpies by 0.05 eV per atom and volumes by 1.5% on average. Its competing phases and elements may have used any of our builds. Put on one zero, their energies agreed within 0.13 meV per atom in nine of ten, but about one magnetic run in fifty ended in another state."}, "notes": ["A learned potential took the relaxation's first steps, and DFT finished it. No distortion of lower symmetry was looked for, except any that an order of spins or orbitals brings, so the crystal may be unstable against one.", "The hull is built from a list of measured and predicted phases of these elements, in the same method. Most of those were relaxed by a learned potential and then loosely by DFT, which in a few left the potential's cell as it was.", "In our tests the cohesive energies of 22 transition metals missed by 0.4 eV per atom on average, and a compound carries its elements' errors in proportion.", "The states at the Fermi level are averaged over about 0.1 eV.", "The formation energy is relative to hcp Y (ferromagnetic in r²SCAN, unlike the real metal; the moments lower that metal by about 40 meV per Y atom), hcp Mg and α-Ga."], "structure": {"cell": {"a": 3.672, "c": 7.395}, "sites": [["Y", "2g", 0, 0, 0.2679], ["Mg", "1c", 0.5, 0.5, 0], ["Ga", "1d", 0.5, 0.5, 0.5]], "relaxed_in": "r²SCAN", "before_relaxation": {"source": "a calculated one from the Alexandria database", "space_group": "P4/mmm", "cell": {"a": 3.672, "c": 7.425}, "sites": [["Y", "2g", 0, 0, 0.2669], ["Mg", "1c", 0.5, 0.5, 0], ["Ga", "1d", 0.5, 0.5, 0.5]]}}, "values": {"formation_energy_eV_per_atom": -0.397, "energy_above_hull_meV_per_atom": 57, "cohesive_energy_eV_per_atom": 3.6, "band_gap_eV": 0.0, "states_at_fermi_level_per_eV_per_atom": 0.5, "unenhanced_sommerfeld_coefficient_mJ_per_K2_per_mol_of_atoms": 1.18, "density_g_per_cm3": 4.53, "volume_Å3_per_atom": 24.93, "magnetic_order": "none", "dimensions_of_bonding": 3, "is_polar": false, "nearest_neighbours_Å": {"Y–Ga": 3.11, "Y–Mg": 3.27}, "neighbours": {"Y": "4 Ga at 3.11 Å, 4 Mg at 3.27 Å and 5 Y (1 at 3.43 and 4 at 3.67 Å)", "Mg": "8 Y at 3.27 Å and 4 Mg at 3.67 Å", "Ga": "8 Y at 3.11 Å [cube]"}, "shortest_distances_of_other_pairs_Å": {"Ga–Ga": 3.67, "Mg–Ga": 3.7}, "lowest_mixture_of_other_formulas": [{"formula": "Y3Ga2", "space_group": "I4/mcm", "share_of_atoms": 0.417, "formation_energy_eV_per_atom": -0.653, "structure_is_from": "the Materials Project"}, {"formula": "YMg", "space_group": "Pm-3m", "share_of_atoms": 0.333, "formation_energy_eV_per_atom": -0.112, "structure_is_from": "the Materials Project"}, {"formula": "YMgGa", "space_group": "P-62m", "share_of_atoms": 0.25, "formation_energy_eV_per_atom": -0.58, "structure_is_from": "the Materials Project"}], "energy_above_that_mixture_meV_per_atom": 57}, "notes_on_the_results": {"notes": ["Another structure of this formula, one built by analogy with a form of Pm₂MgGa, in space group Fm-3m, lies 8 meV per atom above the crystal.", "No lower state came from starting with parallel or opposed spins."]}, "run_times": {"relaxation_and_ground_state": ["The learned potential PET-MAD, first guess at the structure, which DFT may not use (4 atoms): 9 s on 4 vCPUs (AMD EPYC).", "r²SCAN single point, 12 runs: from 5 s (4 atoms, 300 k-points, light settings) to 12 s (8 atoms, 196 k-points, spin-polarised, light settings) on 4 vCPUs, summing to 1.8 min.", "r²SCAN relaxation (4 atoms, 384 k-points, 6 steps): 12 s on 4 vCPUs (AMD EPYC).", "r²SCAN relaxation (4 atoms, 2,028 k-points, 6 steps): 12 s on 16 vCPUs (AMD EPYC).", "r²SCAN single point with band energies (4 atoms, 432 k-points, bands at 205 k-points): 13 s on 4 vCPUs (AMD EPYC).", "Together these used 12 vCPU-minutes."]}}